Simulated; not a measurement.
{"formula": "Sr2ZnReO6", "space_group": "P2_1/c", "property": "electric field gradients and quadrupole couplings", "method": {"name": "r²SCAN", "program": "dft", "known_error": "In our tests on 74 crystals, none a known magnet or with a U, 83 quadrupole couplings lay typically 10% from the measured ones, but small ones can be far off, and in four salts with nearly degenerate d orbitals Fe's Mössbauer splittings were mostly 1.6 to 3 times too large."}, "notes": ["The gradients are for atoms at rest. Vzz is the tensor's principal value of largest size. A coupling is the size of eQVzz/h, for the isotope's tabulated quadrupole moment Q (Stone, IAEA, INDC(NDS)-0833, 2021). A site's number counts its element's sites in the structure's order. The gradients are calculated with harder PAW data than usual, which can change the gradients at elements other than Re by about a tenth.", "Spin–orbit coupling is left out, which can move the gradients at and beside Re. In our tests it moved some heavy elements' by next to nothing, and Bi's in Bi₂Se₃ by over half.", "The gradients are those of the magnetic state, whose order, uneven filling of the orbitals or slight distortion can give a site a gradient or an asymmetry that the structure's symmetry forbids. Where it makes a site's atoms differ, the largest is given. An NQR line leaves out the hyperfine field of that order, which would split it.", "The remaining notes are on the crystal's structure and ground state.", "The magnetic orders were compared without spin–orbit coupling, which is strong on Re, and can change which is lowest.", "r²SCAN can choose the wrong magnetic order, or give one to a crystal that really has none."], "caution": "The crystal's structure or ground state is in some doubt; see the notes after the results.", "values": {"sites": {"Sr": {"Vzz_1e21_V_per_m2": -3.73, "asymmetry": 0.64, "isotope": "87Sr", "quadrupole_coupling_size_MHz": 27.5, "highest_NQR_line_MHz": 4.43}, "Zn": {"Vzz_1e21_V_per_m2": 2.34, "asymmetry": 0.49, "isotope": "67Zn", "quadrupole_coupling_size_MHz": 6.9, "highest_NQR_line_MHz": 1.98}, "Re": {"Vzz_1e21_V_per_m2": 13.7, "asymmetry": 0.32, "Vzz_axis": "at 21° to its shortest bond (to O)", "isotope": "187Re", "quadrupole_coupling_size_MHz": 645, "highest_NQR_line_MHz": 190}, "O1": {"Vzz_1e21_V_per_m2": 2.27, "asymmetry": 0.24, "isotope": "17O", "quadrupole_coupling_size_MHz": 1.41, "highest_NQR_line_MHz": 0.417}, "O2": {"Vzz_1e21_V_per_m2": 5.21, "asymmetry": 0.69, "isotope": "17O", "quadrupole_coupling_size_MHz": 3.23, "highest_NQR_line_MHz": 0.899}, "O3": {"Vzz_1e21_V_per_m2": 5.11, "asymmetry": 0.58, "isotope": "17O", "quadrupole_coupling_size_MHz": 3.16, "highest_NQR_line_MHz": 0.896}}}, "structure": {"cell": {"a": 5.585, "b": 5.575, "c": 9.768, "beta": 125.26}, "sites": [["Sr", "4e", 0.2501, 0.019, 0.7513], ["Zn", "2a", 0, 0, 0], ["Re", "2d", 0.5, 0, 0.5], ["O", "4e", 0.2163, 0.2078, 0.4784], ["O", "4e", 0.2597, 0.7285, 0.4735], ["O", "4e", 0.3065, 0.0063, 0.2593]], "relaxed_in": "r²SCAN", "starting_structure": "a calculated one from the Materials Project"}, "ground_state": {"method": "r²SCAN", "program": "dft", "energy_above_hull_meV_per_atom": 17, "magnetic_order": "ferromagnetic"}, "notes_on_the_results": {"notes": ["By Löwdin's projections, Re's d orbitals hold 4.65 electrons, and dxy + dx²−y² − (dxz + dyz)/2 − dz² is +0.41, with z along the axis of Vzz. These counts move charge from anions to cations, so they compare only between sites with like neighbours, and to about 0.03 electron. A positive imbalance makes Vzz more positive, but uneven p orbitals, which aren't counted, often outweigh it.", "The remaining notes are on the crystal's structure and ground state.", "Without a U, the gap in r²SCAN of a compound with moments on an open d shell can be several times too narrow."]}, "run_times": {"this_property": ["r²SCAN single point with electric field gradients, 2 runs (20 atoms, spin-polarised, 800 eV cutoff): 2.7 min (350 k-points) and 6.1 min (768 k-points) on 16 vCPUs (AMD EPYC).", "r²SCAN single point (20 atoms, 480 k-points, spin-polarised): 2.0 min on 16 vCPUs (AMD EPYC).", "Together these used 2.9 vCPU-hours."]}}